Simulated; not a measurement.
{"formula": "Cm3AsSe2", "space_group": "Immm", "property": "band gap", "method": {"name": "HSE06, without phonons or spin–orbit coupling", "program": "dft", "known_error": "In our tests HSE06 left no gap in two magnets that are measured to have one of about 1 eV or more."}, "notes": ["The calculation keeps the crystal's symmetry, so it could miss a gap that needs orbitals or charges to order, or atoms to pair.", "The remaining notes are on the crystal's structure and ground state.", "Nearly all the compounds of Cm from which the hull is built are copies of like elements' compounds, so a missing competing phase is likelier than usual."], "caution": "The crystal's structure or ground state is in some doubt; see the notes after the results.", "structure": {"cell": {"a": 4.155, "b": 5.858, "c": 12.426}, "sites": [["Cm", "2a", 0, 0, 0], ["Cm", "4i", 0, 0, 0.3388], ["As", "2d", 0.5, 0, 0.5], ["Se", "4j", 0.5, 0, 0.1678]], "relaxed_in": "r²SCAN+rVV10", "starting_structure": "a guess, made by putting other elements into another crystal's structure, with its cell estimated from like compounds, by learned potentials and a fit to DFT's volumes"}, "values": {"band_gap_eV": 0.0}, "ground_state": {"method": "r²SCAN+rVV10", "program": "dft", "energy_above_hull_meV_per_atom": 0, "band_gap_eV": 0.0, "band_gap_with_spin_orbit_eV": 0.0, "magnetic_order": "antiferromagnetic"}, "notes_on_the_results": {"notes": ["The remaining notes are on the crystal's structure and ground state.", "In its magnetic order, a distortion strains the crystal by up to 0.3%, which is averaged out in the structure that is given.", "r²SCAN+rVV10 can choose the wrong magnetic order in a metal."]}, "run_times": {"this_property": ["HSE06 single point with band energies (12 atoms, 4×4×4 k-mesh, bands at 6 k-points, spin-polarised): 12 min on 16 vCPUs (Intel Xeon).", "HSE06 single point with band energies (12 atoms, 4×4×4 k-mesh, bands at 6 k-points, spin-polarised): 3.4 min on 32 vCPUs (AMD EPYC).", "PBEsol+U single point, 3 runs (12 atoms, 8 k-points, spin-polarised): 12 to 14 s each on 4 vCPUs (Intel Xeon), summing to 39 s.", "PBEsol+U search for the lowest filling of the orbitals (12 atoms, 8 k-points, spin-polarised, light settings): 19 s on 4 vCPUs (Intel Xeon).", "Together these used 5.0 vCPU-hours."]}}